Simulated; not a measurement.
{"formula": "MgTiPdIn", "space_group": "P4mm", "property": "electric field gradients and quadrupole couplings", "method": {"name": "r²SCAN", "program": "our DFT code", "known_error": "In our tests on 74 crystals, none a known magnet or with a U, 83 quadrupole couplings lay typically 10% from the measured ones, but small ones can be far off, and in four salts with nearly degenerate d orbitals Fe's Mössbauer splittings were mostly 1.6 to 3 times too large."}, "notes": ["The gradients are for atoms at rest. Vzz is the tensor's principal value of largest size. A coupling is the size of eQVzz/h, for the isotope's tabulated quadrupole moment Q (Stone, IAEA, INDC(NDS)-0833, 2021).", "Spin–orbit coupling is left out, which can move the gradients at and beside In. In our tests it moved some heavy elements' by next to nothing, and Bi's in Bi₂Se₃ by over half.", "The gradient at Pd is what is left of large parts that cancel. In our repeats of gradients over 0.3 × 10²¹ V/m² that passed our other checks, our DFT code's and VASP's sizes differed by over a quarter at 3 of 36 sites of Pd and 12 of 55 of Pt.", "The gradients are those of the magnetic state, whose order, uneven filling of the orbitals or slight distortion can give a site a gradient or an asymmetry that the structure's symmetry forbids. Where it makes a site's atoms differ, the largest is given. An NQR line leaves out the hyperfine field of that order, which would split it.", "The remaining notes are on the crystal's structure and ground state.", "r²SCAN can give a metal moments that are too large, or that the real one lacks, and can choose the wrong order."], "caution": "Some of these results are doubtful; see the notes after them.", "values": {"sites": {"Mg": {"Vzz_1e21_V_per_m2": 0.2, "asymmetry": 0.0, "isotope": "25Mg", "quadrupole_coupling_size_MHz": 0.953, "highest_NQR_line_MHz": 0.286}, "Ti": {"Vzz_1e21_V_per_m2": 1.08, "asymmetry": 0.0, "isotope": "49Ti", "quadrupole_coupling_size_MHz": 6.46, "highest_NQR_line_MHz": 1.39}, "Pd": {"Vzz_1e21_V_per_m2": 1.41, "asymmetry": 0.0, "isotope": "105Pd", "quadrupole_coupling_size_MHz": 22.5, "highest_NQR_line_MHz": 6.75}, "In": {"Vzz_1e21_V_per_m2": -4.97, "asymmetry": 0.0, "Vzz_axis": "along c", "isotope": "115In", "quadrupole_coupling_size_MHz": 92.8, "highest_NQR_line_MHz": 15.5}}}, "structure": {"cell": {"a": 3.059, "c": 7.768}, "sites": [["Mg", "1a", 0, 0, 0], ["Ti", "1a", 0, 0, 0.429], ["Pd", "1b", 0.5, 0.5, 0.2167], ["In", "1b", 0.5, 0.5, 0.7004]], "relaxed_in": "r²SCAN", "starting_structure": "a calculated one from the Alexandria database"}, "ground_state": {"method": "r²SCAN", "program": "our DFT code", "energy_above_hull_meV_per_atom": 66, "magnetic_order": "ferromagnetic", "kind_of_order_is_decided_in_this_method": false}, "notes_on_the_results": {"notes": ["By Löwdin's projections, In's p orbital along the axis of Vzz holds 1.11 electrons, and the two across it 0.81 each on average. These counts move charge from anions to cations, so they compare only between sites with like neighbours, and to about 0.03 electron. In our tests such counts followed large changes of a gradient, but not always those of about 10%.", "At Mg, Ti and Pd, a coarser mesh of k-points may change the gradient by up to a quarter, or by 0.04 × 10²¹ V/m² where it is small.", "The remaining notes are on the crystal's structure and ground state.", "The magnetic order is undecided, since the lowest states are too close to rank with confidence."]}, "run_times": {"this_property": ["Our DFT code, r²SCAN single point with electric field gradients, 2 runs (4 atoms, spin-polarised): 35 s (5,488 k-points) and 85 s (13,520 k-points) on 16 vCPUs (AMD EPYC).", "Our DFT code, r²SCAN single point (4 atoms, 3,072 k-points, spin-polarised): 4.7 min on 4 vCPUs (Intel Xeon).", "Together these used 51 vCPU-minutes."]}}